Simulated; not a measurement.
{"material": "NiAl(110) on TiO₂(101) (anatase structure)", "family": "metal films on ceramics with which they would react", "design": {"metal": "NiAl(110)", "substrate": "anatase(101)"}, "interface": "NiAl(110) on TiO₂(101) (anatase structure)", "metal_structure": "caesium chloride", "model": "A clean film on a clean face, at 0 K. It is strained to a common cell with at least six of its atoms to a layer, and never to a smaller one or a multiple of that, even where the two lattices match, so it usually meets the face at many different sites. The work of adhesion is the work to part them, or twice the metal's surface energy if that is less. The contact angle follows from it by the Young–Dupré equation.", "method": "r²SCAN+rVV10 with PAW at 450 eV, in the DFT code. The learned potential PET-MAD searched for the face's reconstruction and the film's placing, and DFT relaxed the lowest that it found, with the ceramic's lower half held and the film's outer layers rigid. There is no dipole correction. Each material's crystal and surface energy, and an insulator's band edges, were calculated once beforehand, and aren't among this design's timed runs.", "check_against_measurements": {"summary": "This method failed its check. On 45 pairs that would react, changes in the work of adhesion were 1.3 J/m² from those of liquid drops, mostly read at second hand, where 0.45 was allowed and predicting none gives 0.94. Under half of the large changes had the right sign. The drops' works were divided by 0.78, for temperature. A real drop lies on the products of its reaction, while this film lies on the unreacted crystal. The angle was not scored, and the height and any barrier are unchecked.", "properties": {}}, "warnings": ["A barrier below about 1 eV may be no barrier at all, since r²SCAN's Fermi level stops near its own conduction edge, which lies up to 0.8 eV below HSE06's.", "There is no Hubbard U, and no spin unless the metal is a magnet, so electrons that pass to the oxide's cations are poorly described.", "The film is perfectly ordered, and none of its elements is let gather at a face. Its contact angle is only formal."], "work_of_adhesion_J_per_m2": 0.83, "work_to_part_J_per_m2": 0.83, "work_to_part_before_sides_relax_J_per_m2": 1.84, "work_to_part_by_PET_MAD_J_per_m2": 0.47, "given_back_as_sides_relax_J_per_m2": {"film": 0.13, "ceramic": 0.88}, "contact_angle_degrees": 126, "metal_surface_energy_J_per_m2": 2.0, "ceramic_surface_energy_mean_of_both_faces_J_per_m2": 0.91, "first_layer_above_highest_ceramic_atom_angstrom": 1.6, "first_layer_to_nearest_ceramic_atom": {"Al–O": {"least_angstrom": 1.82, "mean_angstrom": 2.22, "film_atoms": 10, "film_atoms_near_the_least": 7, "near_means_within_angstrom": 0.35}, "Al–Ti": {"least_angstrom": 2.91, "mean_angstrom": 3.13, "film_atoms": 10, "film_atoms_near_the_least": 7, "near_means_within_angstrom": 0.35}, "Ni–O": {"least_angstrom": 1.94, "mean_angstrom": 2.7, "film_atoms": 10, "film_atoms_near_the_least": 2, "near_means_within_angstrom": 0.35}, "Ni–Ti": {"least_angstrom": 2.59, "mean_angstrom": 3.2, "film_atoms": 10, "film_atoms_near_the_least": 3, "near_means_within_angstrom": 0.35}}, "in_the_top_angstrom_of_a_cell_of_the_bare_face": "2 O and 1 Ti", "area_angstrom2": 116.1, "film_principal_strains": [0.053, -0.0452], "angle_as_laid_between_film_shortest_in_plane_bond_and_face_shortest_repeat_degrees": 11.8, "k_mesh": [5, 1, 1], "electron_barrier_with_HSE06_edges_eV": 0.13, "ceramic_HSE06_gap_on_its_mesh_eV": 3.67, "barrier_range_over_the_middle_atoms_eV": 0.36, "barrier_definition": "The bulk's HSE06 conduction edge, lined up on the electrostatic potential at the slab's middle atoms, less the slab's r²SCAN+rVV10 Fermi level. The range is the span of those atoms' line-ups. That span is between single sites of a thin, relaxed slab, and isn't the mean's error. In 173 test designs the innermost atoms alone moved the mean by at most about 0.25 eV.", "bulk_HSE06_and_r2SCAN_edges_seconds_on_16_CPUs": 140, "crystals": ["NiAl is indexed in Pm-3m, with a = 2.857 Å, as DFT relaxed it. It started from the Crystallography Open Database's entry 9008802, which PET-MAD relaxed first."], "structure_relaxed_by_PET_MAD": {"cell_angstrom": [[-4.156, 3.543, 0.0], [-11.987, -17.714, 0.0], [0.0, 0.0, 28.347]], "elements": ["O", "O", "O", "O", "O", "O", "Ti", "Ti", "Ti", "Ti", "Ti", "Ti", "O", "O", "O", "O", "O", "O", "O", "O", "O", "O", "O", "O", "Ti", "Ti", "Ti", "Ti", "Ti", "Ti", "O", "O", "O", "O", "O", "O", "O", "O", "O", "O", "O", "O", "Ti", "Ti", "Ti", "Ti", "Ti", "Ti", "O", "O", "O", "O", "O", "O", "O", "O", "O", "O", "O", "O", "Ti", "Ti", "Ti", "Ti", "Ti", "Ti", "O", "O", "O", "O", "O", "O", "O", "O", "O", "O", "O", "O", "Ti", "Ti", "Ti", "Ti", "Ti", "Ti", "O", "O", "O", "O", "O", "O", "O", "O", "O", "O", "O", "O", "Ti", "Ti", "Ti", "Ti", "Ti", "Ti", "O", "O", "O", "O", "O", "O", "Al", "Al", "Al", "Al", "Al", "Al", "Al", "Al", "Al", "Al", "Ni", "Ni", "Ni", "Ni", "Ni", "Ni", "Ni", "Ni", "Ni", "Ni", "Al", "Al", "Al", "Al", "Al", "Al", "Al", "Al", "Al", "Al", "Ni", "Ni", "Ni", "Ni", "Ni", "Ni", "Ni", "Ni", "Ni", "Ni", "Al", "Al", "Al", "Al", "Al", "Al", "Al", "Al", "Al", "Al", "Ni", "Ni", "Ni", "Ni", "Ni", "Ni", "Ni", "Ni", "Ni", "Ni", "Al", "Al", "Al", "Al", "Al", "Al", "Al", "Al", "Al", "Al", "Ni", "Ni", "Ni", "Ni", "Ni", "Ni", "Ni", "Ni", "Ni", "Ni"], "positions_angstrom": [[-10.678, -12.161, 5.5], [-9.373, -8.618, 5.5], [-8.068, -5.076, 5.5], [-6.762, -1.533, 5.5], [-11.983, -15.704, 5.5], [-1.302, -1.533, 5.5], [-12.188, -11.604, 6.312], [-10.883, -8.061, 6.312], [-9.578, -4.518, 6.312], [-4.117, -4.518, 6.312], [-13.493, -15.147, 6.312], [-2.812, -0.976, 6.312], [-13.33, -13.196, 6.119], [-12.025, -9.653, 6.119], [-6.564, -9.653, 6.119], [-5.259, -6.11, 6.119], [-2.648, 0.976, 6.119], [-3.954, -2.567, 6.119], [-9.873, -14.469, 6.902], [-8.568, -10.926, 6.902], [-7.262, -7.383, 6.902], [-5.957, -3.84, 6.902], [-15.334, -14.469, 6.902], [-4.652, -0.298, 6.902], [-15.028, -12.57, 6.95], [-9.567, -12.57, 6.95], [-8.262, -9.027, 6.95], [-6.956, -5.484, 6.95], [-4.346, 1.602, 6.95], [-5.651, -1.941, 6.95], [-11.345, -11.915, 7.853], [-10.04, -8.372, 7.853], [-8.734, -4.829, 7.853], [-3.273, -4.829, 7.853], [-12.65, -15.458, 7.853], [-1.968, -1.286, 7.853], [-14.698, -12.692, 8.957], [-9.237, -12.692, 8.957], [-7.932, -9.149, 8.957], [-6.627, -5.606, 8.957], [-4.016, 1.48, 8.957], [-5.321, -2.063, 8.957], [-10.922, -12.071, 9.723], [-9.616, -8.528, 9.723], [-8.311, -4.986, 9.723], [-7.006, -1.443, 9.723], [-12.227, -15.614, 9.723], [-1.545, -1.443, 9.723], [-11.923, -13.714, 9.87], [-10.617, -10.172, 9.87], [-9.312, -6.629, 9.87], [-8.007, -3.086, 9.87], [-1.241, 0.457, 9.87], [-2.546, -3.086, 9.87], [-12.674, -11.428, 10.41], [-11.369, -7.879, 10.408], [-5.907, -7.879, 10.47], [-4.586, -4.323, 10.458], [-13.979, -14.978, 10.439], [-3.291, -0.808, 10.463], [-13.685, -13.067, 10.474], [-12.387, -9.515, 10.472], [-6.932, -9.519, 10.488], [-5.618, -5.974, 10.512], [-3.01, 1.108, 10.554], [-4.333, -2.418, 10.506], [-11.217, -16.01, 11.317], [-9.881, -12.424, 11.343], [-8.611, -8.894, 11.335], [-7.308, -5.318, 11.298], [-4.718, 1.639, 11.373], [-5.971, -1.833, 11.342], [-13.284, -13.219, 12.433], [-11.94, -9.686, 12.422], [-10.74, -6.175, 12.477], [-5.262, -5.998, 12.483], [-2.615, 0.93, 12.551], [-3.93, -2.485, 12.724], [-15.044, -12.603, 13.199], [-9.485, -12.611, 13.253], [-8.243, -8.953, 13.241], [-7.056, -5.338, 13.213], [-4.308, 1.458, 13.259], [-5.61, -1.97, 13.278], [-10.517, -14.225, 13.344], [-9.142, -10.688, 13.443], [-8.023, -7.058, 13.297], [-6.82, -3.411, 13.375], [-16.042, -14.314, 13.389], [-5.594, -0.096, 13.448], [-11.229, -11.957, 13.963], [-9.96, -8.401, 14.032], [-8.778, -4.802, 13.975], [-7.678, -1.248, 14.631], [-12.558, -15.482, 13.979], [-1.681, -1.439, 14.535], [-12.301, -13.528, 13.929], [-10.953, -10.057, 13.898], [-9.77, -6.488, 13.981], [-8.646, -2.898, 14.095], [-1.532, 0.594, 14.213], [-3.033, -2.942, 14.388], [-13.992, -12.926, 14.788], [-12.522, -9.457, 14.848], [-7.101, -9.096, 14.906], [-6.145, -5.799, 14.779], [-3.383, 0.797, 14.852], [-4.924, -2.439, 15.123], [-8.057, -1.291, 16.561], [-11.017, -4.518, 16.489], [-13.896, -7.552, 16.797], [-16.669, -10.893, 16.823], [-19.497, -13.897, 16.613], [-10.212, 0.506, 16.553], [-13.018, -2.672, 16.854], [-11.888, -9.408, 16.606], [-14.558, -12.599, 16.516], [-17.462, -15.7, 16.449], [-5.776, -0.404, 16.941], [-8.516, -3.737, 16.832], [-11.396, -6.93, 16.829], [-14.325, -10.108, 16.858], [-17.012, -13.307, 16.859], [-7.827, 1.265, 16.82], [-10.557, -2.001, 16.706], [-13.591, -5.11, 16.774], [-16.239, -8.392, 16.872], [-19.136, -11.463, 16.929], [-6.829, 0.375, 18.827], [-9.584, -2.827, 18.775], [-12.454, -6.009, 18.751], [-15.258, -9.225, 18.831], [-18.071, -12.402, 18.813], [-8.894, 2.128, 18.816], [-11.648, -1.087, 18.775], [-14.511, -4.23, 18.792], [-13.183, -10.99, 18.764], [-16.004, -14.179, 18.842], [-7.133, -2.13, 18.727], [-9.983, -5.284, 18.748], [-12.814, -8.508, 18.746], [-15.616, -11.744, 18.812], [-18.455, -14.882, 18.714], [-9.222, -0.369, 18.63], [-12.018, -3.561, 18.809], [-14.915, -6.71, 18.822], [-17.708, -9.907, 18.769], [-20.522, -13.083, 18.715], [-8.213, -1.241, 20.827], [-11.026, -4.429, 20.827], [-13.839, -7.618, 20.827], [-16.652, -10.806, 20.827], [-19.465, -13.995, 20.827], [-10.291, 0.531, 20.827], [-13.104, -2.658, 20.827], [-11.762, -9.389, 20.827], [-14.575, -12.578, 20.827], [-17.388, -15.766, 20.827], [-5.768, -0.532, 20.827], [-8.581, -3.721, 20.827], [-11.394, -6.909, 20.827], [-14.207, -10.098, 20.827], [-17.02, -13.286, 20.827], [-7.846, 1.239, 20.827], [-10.659, -1.949, 20.827], [-13.472, -5.138, 20.827], [-16.285, -8.326, 20.827], [-19.098, -11.515, 20.827], [-6.807, 0.354, 22.847], [-9.62, -2.835, 22.847], [-12.433, -6.024, 22.847], [-15.246, -9.212, 22.847], [-18.059, -12.401, 22.847], [-8.885, 2.125, 22.847], [-11.698, -1.064, 22.847], [-14.511, -4.252, 22.847], [-13.168, -10.984, 22.847], [-15.981, -14.172, 22.847], [-7.175, -2.126, 22.847], [-9.988, -5.315, 22.847], [-12.8, -8.504, 22.847], [-15.614, -11.692, 22.847], [-18.426, -14.881, 22.847], [-9.252, -0.355, 22.847], [-12.065, -3.544, 22.847], [-14.878, -6.732, 22.847], [-17.691, -9.921, 22.847], [-20.504, -13.109, 22.847]]}, "structure_relaxed_by_DFT": {"cell_angstrom": [[-4.156, 3.543, 0.0], [-11.987, -17.714, 0.0], [0.0, 0.0, 28.347]], "elements": ["O", "O", "O", "O", "O", "O", "Ti", "Ti", "Ti", "Ti", "Ti", "Ti", "O", "O", "O", "O", "O", "O", "O", "O", "O", "O", "O", "O", "Ti", "Ti", "Ti", "Ti", "Ti", "Ti", "O", "O", "O", "O", "O", "O", "O", "O", "O", "O", "O", "O", "Ti", "Ti", "Ti", "Ti", "Ti", "Ti", "O", "O", "O", "O", "O", "O", "O", "O", "O", "O", "O", "O", "Ti", "Ti", "Ti", "Ti", "Ti", "Ti", "O", "O", "O", "O", "O", "O", "O", "O", "O", "O", "O", "O", "Ti", "Ti", "Ti", "Ti", "Ti", "Ti", "O", "O", "O", "O", "O", "O", "O", "O", "O", "O", "O", "O", "Ti", "Ti", "Ti", "Ti", "Ti", "Ti", "O", "O", "O", "O", "O", "O", "Al", "Al", "Al", "Al", "Al", "Al", "Al", "Al", "Al", "Al", "Ni", "Ni", "Ni", "Ni", "Ni", "Ni", "Ni", "Ni", "Ni", "Ni", "Al", "Al", "Al", "Al", "Al", "Al", "Al", "Al", "Al", "Al", "Ni", "Ni", "Ni", "Ni", "Ni", "Ni", "Ni", "Ni", "Ni", "Ni", "Al", "Al", "Al", "Al", "Al", "Al", "Al", "Al", "Al", "Al", "Ni", "Ni", "Ni", "Ni", "Ni", "Ni", "Ni", "Ni", "Ni", "Ni", "Al", "Al", "Al", "Al", "Al", "Al", "Al", "Al", "Al", "Al", "Ni", "Ni", "Ni", "Ni", "Ni", "Ni", "Ni", "Ni", "Ni", "Ni"], "positions_angstrom": [[-10.678, -12.161, 5.5], [-9.373, -8.618, 5.5], [-8.068, -5.076, 5.5], [-6.762, -1.533, 5.5], [-11.983, -15.704, 5.5], [-1.302, -1.533, 5.5], [-12.188, -11.604, 6.312], [-10.883, -8.061, 6.312], [-9.578, -4.518, 6.312], [-4.117, -4.518, 6.312], [-13.493, -15.147, 6.312], [-2.812, -0.976, 6.312], [-13.33, -13.196, 6.119], [-12.025, -9.653, 6.119], [-6.564, -9.653, 6.119], [-5.259, -6.11, 6.119], [-2.648, 0.976, 6.119], [-3.954, -2.567, 6.119], [-9.873, -14.469, 6.902], [-8.568, -10.926, 6.902], [-7.262, -7.383, 6.902], [-5.957, -3.84, 6.902], [-15.334, -14.469, 6.902], [-4.652, -0.298, 6.902], [-15.028, -12.57, 6.95], [-9.567, -12.57, 6.95], [-8.262, -9.027, 6.95], [-6.956, -5.484, 6.95], [-4.346, 1.602, 6.95], [-5.651, -1.941, 6.95], [-11.345, -11.915, 7.853], [-10.04, -8.372, 7.853], [-8.734, -4.829, 7.853], [-3.273, -4.829, 7.853], [-12.65, -15.458, 7.853], [-1.968, -1.286, 7.853], [-14.698, -12.692, 8.957], [-9.237, -12.692, 8.957], [-7.932, -9.149, 8.957], [-6.627, -5.606, 8.957], [-4.016, 1.48, 8.957], [-5.321, -2.063, 8.957], [-10.922, -12.071, 9.723], [-9.616, -8.528, 9.723], [-8.311, -4.986, 9.723], [-7.006, -1.443, 9.723], [-12.227, -15.614, 9.723], [-1.545, -1.443, 9.723], [-11.923, -13.714, 9.87], [-10.617, -10.172, 9.87], [-9.312, -6.629, 9.87], [-8.007, -3.086, 9.87], [-1.241, 0.457, 9.87], [-2.546, -3.086, 9.87], [-12.676, -11.429, 10.411], [-11.373, -7.88, 10.405], [-5.907, -7.877, 10.468], [-4.583, -4.322, 10.458], [-13.988, -14.979, 10.433], [-3.294, -0.809, 10.46], [-13.675, -13.07, 10.496], [-12.374, -9.522, 10.481], [-6.918, -9.528, 10.508], [-5.609, -5.979, 10.525], [-2.996, 1.106, 10.55], [-4.325, -2.423, 10.518], [-11.226, -15.992, 11.314], [-9.892, -12.422, 11.34], [-8.622, -8.884, 11.327], [-7.312, -5.316, 11.294], [-4.727, 1.65, 11.37], [-5.984, -1.831, 11.343], [-13.311, -13.235, 12.434], [-11.96, -9.694, 12.414], [-10.752, -6.167, 12.466], [-5.266, -5.98, 12.468], [-2.623, 0.926, 12.524], [-3.938, -2.482, 12.69], [-15.033, -12.599, 13.188], [-9.48, -12.61, 13.219], [-8.226, -8.965, 13.207], [-7.051, -5.357, 13.194], [-4.313, 1.484, 13.236], [-5.612, -1.97, 13.257], [-10.525, -14.225, 13.372], [-9.142, -10.686, 13.446], [-8.026, -7.05, 13.305], [-6.822, -3.419, 13.385], [-16.026, -14.312, 13.402], [-5.591, -0.094, 13.456], [-11.237, -11.948, 13.935], [-9.973, -8.395, 13.992], [-8.796, -4.796, 13.902], [-7.676, -1.252, 14.622], [-12.581, -15.488, 13.945], [-1.71, -1.421, 14.488], [-12.276, -13.519, 13.94], [-10.93, -10.05, 13.892], [-9.75, -6.506, 13.997], [-8.631, -2.933, 14.08], [-1.538, 0.6, 14.152], [-3.038, -2.956, 14.341], [-13.996, -12.916, 14.782], [-12.52, -9.442, 14.824], [-7.115, -9.072, 14.86], [-6.125, -5.795, 14.761], [-3.397, 0.807, 14.83], [-4.95, -2.463, 15.089], [-8.075, -1.301, 16.522], [-11.076, -4.56, 16.445], [-13.931, -7.566, 16.726], [-16.69, -10.923, 16.746], [-19.504, -13.91, 16.564], [-10.247, 0.481, 16.497], [-13.043, -2.69, 16.768], [-11.917, -9.442, 16.563], [-14.593, -12.623, 16.488], [-17.471, -15.7, 16.399], [-5.786, -0.414, 16.881], [-8.533, -3.752, 16.784], [-11.451, -6.974, 16.823], [-14.359, -10.135, 16.841], [-17.038, -13.33, 16.819], [-7.826, 1.265, 16.757], [-10.557, -2.031, 16.665], [-13.629, -5.13, 16.773], [-16.262, -8.424, 16.845], [-19.159, -11.483, 16.891], [-6.843, 0.361, 18.773], [-9.579, -2.825, 18.727], [-12.47, -6.015, 18.72], [-15.28, -9.238, 18.799], [-18.097, -12.43, 18.766], [-8.901, 2.112, 18.754], [-11.648, -1.088, 18.716], [-14.52, -4.23, 18.762], [-13.207, -11.011, 18.717], [-16.031, -14.198, 18.791], [-7.125, -2.13, 18.654], [-9.988, -5.277, 18.666], [-12.843, -8.527, 18.678], [-15.648, -11.764, 18.753], [-18.473, -14.902, 18.644], [-9.226, -0.374, 18.544], [-12.006, -3.55, 18.729], [-14.947, -6.73, 18.76], [-17.742, -9.94, 18.7], [-20.55, -13.098, 18.644], [-8.214, -1.232, 20.77], [-11.027, -4.42, 20.77], [-13.84, -7.609, 20.77], [-16.653, -10.797, 20.77], [-19.466, -13.986, 20.77], [-10.292, 0.54, 20.77], [-13.104, -2.649, 20.77], [-11.762, -9.38, 20.77], [-14.575, -12.569, 20.77], [-17.388, -15.757, 20.77], [-5.768, -0.523, 20.77], [-8.581, -3.712, 20.77], [-11.394, -6.9, 20.77], [-14.207, -10.089, 20.77], [-17.02, -13.277, 20.77], [-7.846, 1.248, 20.77], [-10.659, -1.94, 20.77], [-13.472, -5.129, 20.77], [-16.285, -8.317, 20.77], [-19.098, -11.506, 20.77], [-6.807, 0.363, 22.79], [-9.62, -2.826, 22.79], [-12.433, -6.014, 22.79], [-15.246, -9.203, 22.79], [-18.059, -12.392, 22.79], [-8.885, 2.134, 22.79], [-11.698, -1.054, 22.79], [-14.511, -4.243, 22.79], [-13.168, -10.974, 22.79], [-15.981, -14.163, 22.79], [-7.175, -2.117, 22.79], [-9.988, -5.306, 22.79], [-12.801, -8.495, 22.79], [-15.614, -11.683, 22.79], [-18.427, -14.872, 22.79], [-9.253, -0.346, 22.79], [-12.066, -3.534, 22.79], [-14.879, -6.723, 22.79], [-17.692, -9.912, 22.79], [-20.505, -13.1, 22.79]]}, "notes_on_the_results": {"warnings": ["The ceramic's top, from which the height is taken, is at its highest O, and 0.30 Å above the bare face's. Of the atoms in its outer 1 Å, 3 of 12 O have risen by 0.30 to 0.47 Å, 3 of 6 Ti have risen by 0.14 to 0.40 Å and 4 of 12 O have sunk by 0.16 to 0.25 Å. The rest have kept their heights within 0.1 Å.", "By PET-MAD's energies of known phases, these two would react, by 0.10 eV an atom. This is their contact before any new phase has grown."]}, "run_times": ["search of a film's placings with PET-MAD (188 atoms): 187 s on 16 vCPUs (AMD EPYC).", "r²SCAN+rVV10 relaxation of a slab, 5 runs (80 to 188 atoms): 111 to 812 s each on 16 vCPUs (AMD EPYC, Intel Xeon).", "r²SCAN+rVV10 levels of a slab (188 atoms): 354 s on 16 vCPUs (Intel Xeon)."]}